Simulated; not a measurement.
{"formula": "Y4Fe4In", "space_group": "C2/m", "property": "magnetic moments under pressure", "method": {"name": "r²SCAN, from cells of slightly less and more volume with the shape and atoms relaxed, at 0 K", "program": "dft", "known_error": "In our tests of r²SCAN on three strongly magnetic metals, the net moment's fall with pressure was within 12% of the measured one in two of them, but three times too small in YFe₂, and in 29 crystals whose d ln m/d ln V was 1 or more, another meta-GGA found no magnetic order in half, and typically differed by a factor of two in the rest."}, "notes": ["The remaining notes are on the crystal's structure and ground state.", "r²SCAN puts the magnetic metals Cr, Fe and Co too low in energy beside many of their compounds, so one that has been made can seem unstable, most of all where that element is among its competing phases.", "r²SCAN can give a metal moments that are too large, or that the real one lacks, and can choose the wrong order."], "caution": "The crystal's structure or ground state is in some doubt; see the notes after the results.", "values": {"log_moment_slope_with_log_volume": 0.96, "hydrostatic_bulk_modulus_GPa": 63.0}, "structure": {"cell": {"a": 10.598, "b": 4.407, "c": 8.88, "beta": 109.99}, "sites": [["Y", "4i", 0.1068, 0, 0.3904], ["Y", "4i", 0.2405, 0, 0.8359], ["Fe", "4i", 0.402, 0, 0.3865], ["Fe", "4i", 0.4641, 0, 0.1604], ["In", "2a", 0, 0, 0]], "relaxed_in": "r²SCAN", "starting_structure": "a guess, made by putting other elements into a known structure and scaling its cell"}, "ground_state": {"method": "r²SCAN", "program": "dft", "energy_above_hull_meV_per_atom": 205, "magnetic_order": "antiferromagnetic"}, "notes_on_the_results": {"notes": ["With 2% less and more volume (steps of 0.02 in ln V), and the shape and atoms relaxed, in the same magnetic order, the pressure changes by +1.31 and −1.21 GPa, which is a bulk modulus of 63.0 GPa. Each 1% of volume changes a by 0.42%, b by 0.20% and c by 0.33%, and the angles too.", "The integral of the spin density's size, which is 1.46 μB per atom, changes by −1.94% when squeezed and by +1.88% when stretched, so d ln m/d ln V is 0.96.", "The remaining notes are on the crystal's structure and ground state.", "In its magnetic order, a distortion shifts atoms by up to 0.03 Å, which is averaged out in the structure that is given."]}, "run_times": {"this_property": ["r²SCAN relaxation in a fixed cell, 9 runs (18 atoms, 270 k-points, spin-polarised): from 2.7 min (3 steps) to 6.9 min (5 steps) on 16 vCPUs (Intel Xeon), summing to 34 min."]}}